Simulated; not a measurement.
{"formula": "FeP4", "space_group": "C222_1", "property": "Pockels effect", "method": {"name": "r²SCAN perturbation theory for χ⁽²⁾, the Raman tensors, the Born charges and the vibrations at Γ, in a clamped cell at 0 K and at low optical frequency", "program": "The DFT code, with our own scripts for combining those by Veithen, Gonze and Ghosez's formula", "known_error": "In our tests on three crystals whose gaps in r²SCAN are under 1.5 eV, CdSe's r was 0.9 times the measured one, GaAs's 1.4 times, and CuCl's had the wrong sign."}, "notes": ["r is in Voigt's notation, with x, y and z along a, b and c. Symmetry gives the entries that aren't listed, and all change sign in the inverted crystal.", "Each largest value is over all polarisations of the light and directions of the field. The field's sense, which isn't given, is the one that makes r positive, and its parts' signs follow that.", "A field E changes the refractive index n by −n³rE/2.", "The remaining notes are on the crystal's structure and ground state.", "A real form can lie above another if it is made at high pressure or temperature. DFT can also misrank two forms, as r²SCAN puts rutile above anatase, and hcp Co above bcc.", "r²SCAN puts the magnetic metals Cr, Fe and Co too low in energy beside many of their compounds, so one that has been made can seem unstable, most of all where that element is among its competing phases.", "The gap in r²SCAN is typically 20 to 30% too narrow, by our tests."], "caution": "The crystal's structure or ground state is in some doubt; see the notes after the results.", "values": {"largest_r_pm_per_V": 1.16, "largest_n3r_pm_per_V": 81.8, "largest_n3r_over_the_permittivity_along_the_field_pm_per_V": 3.32, "of_the_largest_r": {"light_polarised": "at θ = 90° from z and φ = 45° from x", "field": "along c", "electrons_part_pm_per_V": 0.67, "ions_part_pm_per_V": 0.49, "clamped_permittivity_along_the_field": 25.1, "vibrations_that_give_most": [{"frequency_cm-1": 258, "part_pm_per_V": 0.21, "kinetic_energy": "86% on P and 14% on Fe"}, {"frequency_cm-1": 300, "part_pm_per_V": 0.2, "kinetic_energy": "72% on P and 28% on Fe"}, {"frequency_cm-1": 405, "part_pm_per_V": 0.13, "kinetic_energy": "81% on P and 19% on Fe"}]}, "of_the_largest_n3r_over_the_permittivity": {"light_polarised": "at θ = 68° from z and φ = 43° from x", "field": "at θ = 36° from z and φ = 44° from x", "refractive_index": 4.144, "r_pm_per_V": 1.11, "electrons_part_pm_per_V": 0.73, "ions_part_pm_per_V": 0.38, "clamped_permittivity_along_the_field": 23.8, "vibrations_that_give_most": [{"frequency_cm-1": 258, "part_pm_per_V": 0.15, "kinetic_energy": "86% on P and 14% on Fe"}, {"frequency_cm-1": 300, "part_pm_per_V": 0.14, "kinetic_energy": "72% on P and 28% on Fe"}]}, "r_pm_per_V": {"r63": 1.16, "r41": 0.77, "r52": 0.73}, "electrons_parts_pm_per_V": {"r63": 0.67, "r41": 0.68, "r52": 0.62}, "ions_parts_pm_per_V": {"r63": 0.49, "r41": 0.09, "r52": 0.11}, "refractive_indices_for_light_polarised": {"along a": 4.234, "along b": 4.029, "along c": 4.193}}, "structure": {"cell": {"a": 4.989, "b": 10.205, "c": 5.53}, "sites": [["Fe", "4b", 0, 0.1736, 0.25], ["P", "8c", 0.1802, 0.1823, 0.6339], ["P", "8c", 0.2116, 0.4812, 0.6976]], "relaxed_in": "r²SCAN", "starting_structure": "a measured one from the Crystallography Open Database"}, "ground_state": {"method": "r²SCAN", "program": "dft", "energy_above_hull_meV_per_atom": 27, "magnetic_order": "none"}, "notes_on_the_results": {"notes": ["The electrons' response keeps r²SCAN's own gap, which is about 1.2 eV on its k-mesh, though a mesh can miss the band edges. The cell is clamped, as above its acoustic resonances, so the part that a piezoelectric strain adds is left out.", "The product n³r is largest for about the same light and field as r.", "The remaining notes are on the crystal's structure and ground state.", "The crystal lies 27 meV per atom above another structure of this formula, a measured one (COD 1539808) in space group C2/c."]}, "run_times": {"this_property": ["r²SCAN DFPT Raman tensors and χ⁽²⁾ with their ground state (10 atoms, 100 k-points, 294-point k-mesh for the density and further k-points of its own for the field's response): 84 s on 16 vCPUs (AMD EPYC).", "r²SCAN DFPT Γ-point phonons, permittivity and Born charges with their ground state (10 atoms, 160 k-points, further k-points of its own for the field's response): 45 s on 16 vCPUs (AMD EPYC).", "Together these used 34 vCPU-minutes."]}}